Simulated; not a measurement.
{"formula": "La2CePuN4", "space_group": "P2/m", "property": "relaxed structure and formation energy", "method": {"name": "r²SCAN", "program": "dft", "known_error": "On compounds of Pa to Cm in our tests, with or without rVV10, it missed over 50 measured formation enthalpies by 0.07 to 0.08 eV per atom and 147 volumes by 2.2% on average."}, "notes": ["A learned potential took the relaxation's first steps, and DFT finished it. No distortion of lower symmetry was looked for, except any that an order of spins or orbitals brings, so the crystal may be unstable against one.", "The values with spin–orbit coupling rest on a further run, with no atom moved and the spins started along c. All the others leave it out. With Pa to Cm we haven't tested the coupling's effect on the formation energy against measurement, and it can differ much between functionals and between programs.", "The hull is built from a list of measured and predicted phases of these elements, in the same method. Most of those were relaxed by a learned potential and then loosely by DFT, which in a few left the potential's cell as it was.", "In our tests the cohesive energies of Th to Cm missed by up to 1 eV per atom.", "The density takes Pu's mass number as 244.", "The states at the Fermi level are averaged over about 0.1 eV.", "A label such as La1 counts that element's sites, in the structure's order.", "Our list of phases has no other structure of this formula, so none was compared.", "r²SCAN leaves the 4f electron of trivalent Ce at the Fermi level, which can make an insulator a metal. A partly filled 4f shell has several states in r²SCAN, and a calculation can end in one that is up to 0.1 eV per atom above the lowest.", "A partly filled 5f shell has several states in r²SCAN, and a calculation can end in one that is up to 0.1 eV per atom above the lowest, with another gap and another ranking of the magnetic orders. In our tests, r²SCAN's volumes for metals with moments on plutonium ran from 6% too small to 10% too large.", "The moments on plutonium are the spins alone, without the orbital moment, which opposes the spin and is usually as large or larger. The real moments on plutonium, and their order, may be quite different, and in many such metals they vanish. With five 5f electrons plutonium's real moment is about 1 μB at most, and with six it is zero, so a larger spin here doesn't mean a larger real moment.", "Plutonium has no stable isotope, so this crystal is radioactive.", "DFT can miss strong correlation in the 5f bands of plutonium, so the real states at the Fermi level may be quite different.", "r²SCAN can give a metal moments that are too large, or that the real one lacks, and can choose the wrong order."], "structure": {"cell": {"a": 6.26, "b": 3.614, "c": 6.319, "beta": 109.2}, "sites": [["La", "1a", 0, 0, 0], ["La", "1e", 0.5, 0.5, 0], ["Ce", "1f", 0, 0.5, 0.5], ["Pu", "1g", 0.5, 0, 0.5], ["N", "2m", 0.2419, 0, 0.7247], ["N", "2n", 0.2585, 0.5, 0.2765]], "relaxed_in": "r²SCAN", "before_relaxation": {"source": "a calculated one from the Alexandria database", "space_group": "P2/m", "cell": {"a": 6.263, "b": 3.609, "c": 6.31, "beta": 109.58}, "sites": [["La", "1a", 0, 0, 0], ["La", "1e", 0.5, 0.5, 0], ["Ce", "1f", 0, 0.5, 0.5], ["Pu", "1g", 0.5, 0, 0.5], ["N", "2m", 0.2435, 0, 0.7247], ["N", "2n", 0.269, 0.5, 0.2822]]}}, "values": {"formation_energy_eV_per_atom": -1.576, "energy_above_hull_meV_per_atom": 13, "cohesive_energy_eV_per_atom": 5.85, "band_gap_eV": 0.0, "states_at_fermi_level_per_eV_per_atom": 0.5, "unenhanced_sommerfeld_coefficient_mJ_per_K2_per_mol_of_atoms": 1.19, "density_g_per_cm3": 8.83, "volume_Å3_per_atom": 16.87, "magnetic_order": "antiferromagnetic", "kind_of_order_is_decided_in_this_method": true, "net_moment_μB_per_formula_unit": 0.0, "formation_energy_with_spin_orbit_eV_per_atom": -1.59, "band_gap_with_spin_orbit_eV": 0.0, "states_at_fermi_level_with_spin_orbit_per_eV_per_atom": 0.59, "dimensions_of_bonding": 3, "is_polar": false, "nearest_neighbours_Å": {"Ce–N": 2.47, "Pu–N": 2.48, "La–N": 2.66}, "neighbours": {"La1": "6 N at 2.66 Å, 6 La at 3.61 Å, 4 Ce at 3.64 Å and 2 Pu at 3.64 Å [LaN₆ octahedron, angles 86 to 94°]", "La2": "6 N at 2.66 Å, 6 La at 3.61 Å, 4 Pu at 3.64 Å and 2 Ce at 3.64 Å [LaN₆ octahedron, angles 86 to 94°]", "Ce": "6 N (2 at 2.47 and 4 at 2.48 Å), 2 Ce at 3.61 Å, 4 Pu at 3.61 Å and 6 La at 3.64 Å [CeN₆ octahedron, angles 86 to 94°]", "Pu": "6 N at 2.48 Å, 2 Pu at 3.61 Å, 4 Ce at 3.61 Å and 6 La at 3.64 Å [PuN₆ octahedron, angles 86 to 94°]", "N1": "1 Pu at 2.48 Å, 2 Ce at 2.48 Å and 3 La at 2.66 Å", "N2": "1 Ce at 2.47 Å, 2 Pu at 2.48 Å and 3 La at 2.66 Å"}, "lowest_mixture_of_other_formulas": [{"formula": "CePuN2", "space_group": "R-3m", "share_of_atoms": 0.5, "formation_energy_eV_per_atom": -1.648, "structure_is_by_analogy": true}, {"formula": "LaN", "space_group": "I4mm", "share_of_atoms": 0.5, "formation_energy_eV_per_atom": -1.531, "structure_is_from": "our own calculations"}], "energy_above_that_mixture_meV_per_atom": 13}, "notes_on_the_results": {"notes": ["Through its 6 N, La1 shares edges with 6 La, 4 Ce and 2 Pu, and corners with 6 Pu. Through its 6 N, La2 shares edges with 6 La, 2 Ce and 4 Pu, and corners with 6 Ce. Through its 6 N, Ce shares edges with 6 La, 2 Ce and 4 Pu, and corners with 6 La. Through its 6 N, Pu shares edges with 6 La, 4 Ce and 2 Pu, and corners with 6 La.", "The formation energy is relative to double hcp La, fcc Ce, distorted δ-Pu (not its usual form, antiferromagnetic in r²SCAN, unlike the real metal) and N₂ molecules.", "The LaN in the mixture lies 12 meV per atom below a measured form, which is in space group Fm-3m (COD 1537959)."]}, "run_times": {"relaxation_and_ground_state": ["The learned potential PET-OMat, first guess at the structure, which DFT may not use (8 atoms): 9 s on 4 vCPUs (AMD EPYC).", "r²SCAN single point (8 atoms, 80 k-points, spin-polarised): 79 s on 4 vCPUs (AMD EPYC).", "r²SCAN single point, 24 runs (spin-polarised): from 26 s (8 atoms, 360 k-points, light settings) to 6.0 min (32 atoms, 192 k-points) on 16 vCPUs, summing to 49 min.", "r²SCAN relaxation, 3 runs (spin-polarised): from 4.0 min (16 atoms, 144 k-points, 6 steps) to 4.9 min (32 atoms, 72 k-points, 5 steps) on 16 vCPUs (Intel Xeon), summing to 13 min.", "r²SCAN single point with band energies (16 atoms, 336 k-points, bands at 258 k-points, spin-polarised): 2.4 min on 16 vCPUs (Intel Xeon).", "r²SCAN single point with density of states (16 atoms, 64 k-points, 512-point k-mesh for the density of states, spin-polarised): 45 s on 16 vCPUs (Intel Xeon).", "r²SCAN+SOC single point with density of states (16 atoms, 64 k-points, 512-point k-mesh for the density of states): 7.5 min on 16 vCPUs (Intel Xeon).", "Together these used 19 vCPU-hours."]}}